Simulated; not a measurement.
{"formula": "NbV6Mo", "space_group": "Amm2", "property": "Bader charges", "method": {"name": "r²SCAN, with Bader's analysis of the density", "program": "our DFT code", "known_error": "In our tests on over 100 crystals, our DFT code's and VASP's mean charges of an element differed by 0.01 e in the median, and by about 0.3 e at most, in perchlorates, where our DFT code's match a calculation with all the electrons."}, "notes": ["Sites are numbered by element in the order of the structure's list, and are given only where an element's atoms differ by 0.05 e or more.", "A Bader charge is not an oxidation state: in a salt it's usually smaller, and in an alloy it also counts how the atoms share the space.", "Our own script averages the atoms' charges, and gives any maximum of the density on a bond between two like atoms of a non-metal or metalloid to those atoms.", "Electrons between the atoms, as in an electride, count as an atom's unless the density has a maximum there.", "The remaining notes are on the crystal's structure and ground state.", "r²SCAN can give a metal moments that are too large, or that the real one lacks, and can choose the wrong order."], "structure": {"cell": {"a": 4.354, "b": 8.563, "c": 6.15}, "sites": [["Nb", "2a", 0, 0, 0], ["V", "2a", 0, 0, 0.5006], ["V", "2b", 0.5, 0, 0.2562], ["V", "4d", 0, 0.2449, 0.2504], ["V", "4e", 0.5, 0.2465, 0.4994], ["Mo", "2b", 0.5, 0, 0.7446]], "relaxed_in": "r²SCAN", "starting_structure": "a calculated one from the Alexandria database"}, "values": {"mean_charges_e": {"Nb": -0.09, "V": 0.19, "Mo": -1.06}, "charges_of_unlike_sites_e": {"V1": 0.25, "V2": 0.14, "V3": 0.14, "V4": 0.24}, "mean_basin_volumes_Å3": {"Nb": 16.8, "V": 13.1, "Mo": 19.5}}, "ground_state": {"method": "r²SCAN", "program": "our DFT code", "energy_above_hull_meV_per_atom": 60, "magnetic_order": "antiferromagnetic"}, "run_times": {"this_property": ["Our DFT code, r²SCAN single point with Bader charges (16 atoms, 384 k-points, spin-polarised): 3.1 min on 16 vCPUs (AMD EPYC)."]}}